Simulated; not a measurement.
{"series": "Ir(CH2CHCH2)* + O* → Ir(CH2CCH2)* + OH*, on the clean faces of conductors", "what_changes": "the face", "about": "These values are gathered from the members' own records, and the series may have further members that aren't given here. A pair of members is compared in the methods that have both. The methods disagree on it if two put it in opposite orders, each by more than any stated margin, and it's otherwise too close to tell if one is within that margin. Signs are counted likewise. A percentage is null where the mean size is within the margin. Agreement between methods doesn't show that they're right.", "quantities": [{"quantity": "the reaction's energy, in eV", "methods_and_checks": ["Plane-wave PAW DFT. rev-vdW-DF2 made the structures and vibrations, from starts that learned potentials proposed, and r²SCAN+rVV10, optB88-vdW and RPBE are single points on those structures. optB88-vdW is close kin to rev-vdW-DF2, so their agreement shows little, and RPBE has no dispersion, so it binds large fragments too weakly. A star marks what is adsorbed. Each fragment is alone in its cell on a clean face, where a film that grows is crowded and rough. Energies are electronic, with no zero-point energy unless they say so. Against 9 binding energies of H, O and small molecules on Ru, Rh and Ir, derived from measurements, the mean absolute error was 0.33 eV (29% of the mean size) in rev-vdW-DF2, 0.49 (43%) in r²SCAN+rVV10, 0.33 (29%) in optB88-vdW and 0.29 (25%) in RPBE. In rev-vdW-DF2, all of them were too strong. RPBE's error is mostly that of NH₃ and two alkanes, which it binds too weakly or not at all. In rev-vdW-DF2, 7 differences between them of over 0.2 eV (0.61 on average) were 25% off, and 100% had the right sign. So rev-vdW-DF2 missed our pass mark (0.2 eV and 25%, with differences under 50% off and 85% right in sign). Trends between faces are barely tested. No measured case had a halogen, a precursor or a large ligand, or was on Mo or a compound. In all 26 whole reactions that were checked against tabulated enthalpies (of metal halides, carbonyls and RuO₄), all four methods put the way from the gaseous precursor to the film too far uphill, by a mean 1.6 to 1.9 eV a molecule (47% to 57% of the mean size). Their spread doesn't show this error, and how it's shared among the steps is unknown."], "members": [{"member": "Ir(111)", "rev-vdW-DF2": 0.62, "r²SCAN+rVV10": 0.6, "optB88-vdW": 0.67, "RPBE": 1.02}, {"member": "Ir(211)", "rev-vdW-DF2": 0.11, "r²SCAN+rVV10": 0.06, "optB88-vdW": 0.17, "RPBE": 0.28}], "agreement": {"margin": 0.05, "all methods but RPBE": {"on_each_member's_sign": {"agree": 2, "disagree": 0}, "on_each_pair's_order": {"agree": 1, "disagree": 0}}, "all methods": {"on_each_member's_sign": {"agree": 2, "disagree": 0}, "on_each_pair's_order": {"agree": 1, "disagree": 0}}, "r²SCAN+rVV10 against rev-vdW-DF2": {"on_each_member's_sign": {"agree": 2, "disagree": 0}, "on_each_pair's_order": {"agree": 1, "disagree": 0}, "mean_difference": -0.035, "mean_absolute_difference_as_percent_of_the_mean_size": 9.6, "mean_absolute_difference_in_changes_between_members_as_percent_of_their_mean_size": 5.9}, "optB88-vdW against rev-vdW-DF2": {"on_each_member's_sign": {"agree": 2, "disagree": 0}, "on_each_pair's_order": {"agree": 1, "disagree": 0}, "mean_difference": 0.055, "mean_absolute_difference_as_percent_of_the_mean_size": 15.1, "mean_absolute_difference_in_changes_between_members_as_percent_of_their_mean_size": 2.0}, "RPBE against rev-vdW-DF2": {"on_each_member's_sign": {"agree": 2, "disagree": 0}, "on_each_pair's_order": {"agree": 1, "disagree": 0}, "mean_difference": 0.285, "mean_absolute_difference_as_percent_of_the_mean_size": 78.1, "mean_absolute_difference_in_changes_between_members_as_percent_of_their_mean_size": 45.1}}}, {"quantity": "the barrier, as the rise from the reactants to the highest of them, the top and the products, in eV", "methods_and_checks": ["Plane-wave PAW DFT. rev-vdW-DF2 made the structures and vibrations, from starts that learned potentials proposed, and r²SCAN+rVV10, optB88-vdW and RPBE are single points on those structures. optB88-vdW is close kin to rev-vdW-DF2, so their agreement shows little, and RPBE has no dispersion, so it binds large fragments too weakly. A star marks what is adsorbed. Each fragment is alone in its cell on a clean face, where a film that grows is crowded and rough. Energies are electronic, with no zero-point energy unless they say so. Against 15 barriers of small molecules on Ru, Rh, Ir and NiAl, derived from measurements (three are those of functionals that match molecular beams, one of them RPBE), the mean absolute error was 0.41 eV (46% of the mean size) in rev-vdW-DF2, 0.50 (55%) in r²SCAN+rVV10, 0.35 (39%) in optB88-vdW and 0.16 (18%) in RPBE. On average rev-vdW-DF2 put the 7 from the gas 0.56 eV (77%) too low, the 5 splittings on the surface 0.29 eV (31%) too low and the 3 recombinations 0.28 eV (22%) too high. In rev-vdW-DF2, 29 differences between them of over 0.2 eV (0.87 on average) were 58% off, and 86% had the right sign. So rev-vdW-DF2 missed our pass mark (0.2 eV and 25%, with differences under 50% off and 85% right in sign). RPBE met it. Trends between faces are barely tested. No measured case had a halogen, a precursor or a large ligand, or was on Mo or a silicide. In all 26 whole reactions that were checked against tabulated enthalpies (of metal halides, carbonyls and RuO₄), all four methods put the way from the gaseous precursor to the film too far uphill, by a mean 1.6 to 1.9 eV a molecule (47% to 57% of the mean size). Their spread doesn't show this error, and how it's shared among the steps is unknown."], "members": [{"member": "Ir(111)", "rev-vdW-DF2": 1.74, "r²SCAN+rVV10": 1.85, "optB88-vdW": 1.81, "RPBE": 2.26}, {"member": "Ir(211)", "rev-vdW-DF2": 1.69, "r²SCAN+rVV10": 1.75, "optB88-vdW": 1.77, "RPBE": 2.01}], "agreement": {"margin": 0.05, "all methods but RPBE": {"on_each_member's_sign": {"agree": 2, "disagree": 0}, "on_each_pair's_order": {"agree": 0, "disagree": 0, "too_close_to_tell": 1}}, "all methods": {"on_each_member's_sign": {"agree": 2, "disagree": 0}, "on_each_pair's_order": {"agree": 0, "disagree": 0, "too_close_to_tell": 1}}, "r²SCAN+rVV10 against rev-vdW-DF2": {"on_each_member's_sign": {"agree": 2, "disagree": 0}, "on_each_pair's_order": {"agree": 0, "disagree": 0, "too_close_to_tell": 1}, "mean_difference": 0.085, "mean_absolute_difference_as_percent_of_the_mean_size": 5.0, "mean_absolute_difference_in_changes_between_members_as_percent_of_their_mean_size": 100.0}, "optB88-vdW against rev-vdW-DF2": {"on_each_member's_sign": {"agree": 2, "disagree": 0}, "on_each_pair's_order": {"agree": 0, "disagree": 0, "too_close_to_tell": 1}, "mean_difference": 0.075, "mean_absolute_difference_as_percent_of_the_mean_size": 4.4, "mean_absolute_difference_in_changes_between_members_as_percent_of_their_mean_size": 20.0}, "RPBE against rev-vdW-DF2": {"on_each_member's_sign": {"agree": 2, "disagree": 0}, "on_each_pair's_order": {"agree": 0, "disagree": 0, "too_close_to_tell": 1}, "mean_difference": 0.42, "mean_absolute_difference_as_percent_of_the_mean_size": 24.5, "mean_absolute_difference_in_changes_between_members_as_percent_of_their_mean_size": 400.0}}}]}